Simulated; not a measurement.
{"formula": "Ge2OF4", "space_group": "Cc", "property": "lattice thermal conductivity", "of": {"temperature_K": 300}, "method": {"name": "harmonic phonons by finite displacements in r²SCAN+rVV10", "program": "Our DFT code for the forces and phonopy 4.13 for the interpolation, with our own scripts for the force constants and sums", "known_error": "In our tests of r²SCAN, 11 of 136 crystals with a measured structure had an imaginary mode, and in 7 crystals whose lowest mode was at 20i to 73i cm⁻¹, VASP's lay within 9 cm⁻¹ of it."}, "notes": ["Wavevectors q are in the reciprocal axes of the conventional cell. After ≡ comes the shortest equivalent one.", "The remaining notes are on the crystal's structure and ground state.", "The gap of a halide in r²SCAN+rVV10 is typically 25 to 35% too narrow, by our tests."], "caution": "The crystal's structure or ground state is in some doubt; see the notes after the results.", "values": {"conductivity_W_per_m_K": null}, "structure": {"cell": {"a": 5.458, "b": 18.703, "c": 5.25, "beta": 121.46}, "sites": [["Ge", "4a", 0, 0.0539, 0], ["Ge", "4a", 0.0361, 0.335, 0.6985], ["O", "4a", 0.249, 0.1264, 0.1844], ["F", "4a", 0.0463, 0.3283, 0.3803], ["F", "4a", 0.1176, 0.253, 0.8659], ["F", "4a", 0.2304, 0.0105, 0.8584], ["F", "4a", 0.3431, 0.3844, 0.9287]], "relaxed_in": "r²SCAN+rVV10", "starting_structure": "a calculated one from the Alexandria database"}, "ground_state": {"method": "r²SCAN+rVV10", "program": "our DFT code", "energy_above_hull_meV_per_atom": 121, "magnetic_order": "none"}, "notes_on_the_results": {"notes": ["No conductivity was calculated, since the Boltzmann equation needs every phonon to be real.", "There are imaginary modes at 1 of the 6 wavevectors that were calculated. The lowest calculated mode is 18i cm⁻¹ at the zone-boundary point q = (1, 0, 0) ≡ (0, 1, 0). It has 47% of its kinetic energy on Ge, 38% on F and 15% on O. F moves furthest. So the crystal would probably distort at 0 K, unless zero-point motion prevents it. Heat can make such a structure stable, which harmonic phonons can't show. The interpolation between the waves goes down to 32i cm⁻¹, which may be its own error.", "The remaining notes are on the crystal's structure and ground state.", "The crystal's relaxation moved far from the starting structure."]}, "run_times": {"this_property": ["Our DFT code, r²SCAN+rVV10 single point (14 atoms, 72 k-points): 21 s on 4 vCPUs (AMD EPYC).", "Our DFT code, r²SCAN+rVV10 single point, 189 runs: from 6 s (14 atoms, 72 k-points) to 31 s (28 atoms, 36 k-points) on 16 vCPUs, summing to 36 min.", "Our DFT code, r²SCAN DFPT permittivity and Born charges with their ground state (14 atoms, 48 k-points, further k-points of its own for the field's response): 11 s on 16 vCPUs (AMD EPYC).", "phonopy, phonon spectrum and thermal properties from given force constants (14 atoms): 6 s on 4 vCPUs (AMD EPYC).", "phonopy, phonon density of states from given force constants (14 atoms): 3 s on 4 vCPUs (AMD EPYC).", "Together these used 9.6 vCPU-hours."]}}